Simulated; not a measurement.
{"formula": "CsLaNb2O7", "space_group": "P4/mmm", "property": "Seebeck coefficient against doping and temperature", "of": {"carriers": "holes"}, "method": {"name": "Boltzmann equation at a constant relaxation time, on r²SCAN's bands with spin–orbit coupling", "program": "The DFT code and BoltzTraP2 26.3.1", "known_error": "In our only tests with gaps over 1 eV in r²SCAN, on three oxides and TiCoSb, whose gaps reach 2.2 eV, it fell short of all 14 measured coefficients, typically by a third. Our checks add no k-points between the lines that a note describes, so a value can occasionally be off by several times what they show, above all where many bands cross near an edge, as in a supercell."}, "notes": ["Each mass is that of one parabolic band with as many holes and the same conductivity or Seebeck coefficient.", "While one sign of carrier conducts, the coefficient depends on how the relaxation time changes with energy, and not on its length. The second set of values has scattering in proportion to the density of states, which in doped crystals missed measurements by more, nearly always falling short, and sometimes had the wrong sign.", "Doping only moves the Fermi level in the static crystal's bands, which is crude at 10²¹ per cm³. Phonon drag and polarons are left out, and whether the crystal can be so doped or so heated isn't calculated.", "The remaining notes are on the crystal's structure and ground state.", "The gap in r²SCAN is typically 20 to 30% too narrow, by our tests."], "caution": "Some of these results are doubtful; see the notes after them.", "structure": {"cell": {"a": 3.902, "c": 11.356}, "sites": [["Cs", "1a", 0, 0, 0], ["La", "1b", 0, 0, 0.5], ["Nb", "2h", 0.5, 0.5, 0.3002], ["O", "1d", 0.5, 0.5, 0.5], ["O", "2h", 0.5, 0.5, 0.1441], ["O", "4i", 0, 0.5, 0.3372]], "relaxed_in": "r²SCAN", "starting_structure": "a measured one from the Crystallography Open Database"}, "values": {"net_doping_per_cm3": [1e+18, 1e+19, 1e+20, 1e+21], "seebeck_coefficient_microvolt_per_K": {"300 K": [697, 498, 301, 117], "600 K": [776, 578, 380, 190], "900 K": [822, 624, 426, 231]}, "seebeck_coefficient_with_scattering_by_density_of_states_microvolt_per_K": {"300 K": [673, 475, 277, 86], "600 K": [737, 538, 340, 147], "900 K": [780, 582, 384, 189]}, "seebeck_coefficient_by_axis_microvolt_per_K": {"a": {"300 K": [697, 498, 301, 116], "600 K": [772, 574, 376, 184], "900 K": [814, 616, 418, 222]}, "c": {"300 K": [659, 461, 275, 303], "600 K": [1015, 817, 620, 417], "900 K": [985, 786, 587, 376]}}, "conductivity_over_relaxation_time_1e18_per_ohm_m_s": {"300 K": [0.0091, 0.091, 0.9, 8.6], "600 K": [0.0082, 0.082, 0.82, 7.9], "900 K": [0.0073, 0.073, 0.73, 7.0]}, "conductivity_over_relaxation_time_by_axis_1e18_per_ohm_m_s": {"a": {"300 K": [0.014, 0.14, 1.3, 13], "600 K": [0.012, 0.12, 1.2, 12], "900 K": [0.01, 0.1, 1.0, 9.9]}, "c": {"300 K": [0.00016, 0.0016, 0.014, 0.091], "600 K": [0.00046, 0.0046, 0.047, 0.64], "900 K": [0.0011, 0.011, 0.11, 1.3]}}, "fermi_level_below_the_valence_band_top_eV": {"300 K": [-0.15, -0.09, -0.03, 0.06], "600 K": [-0.35, -0.23, -0.11, 0.03], "900 K": [-0.57, -0.39, -0.21, -0.02]}, "conductivity_mass_in_electron_masses": {"300 K": [3.1, 3.1, 3.1, 3.3], "600 K": [3.4, 3.4, 3.4, 3.6], "900 K": [3.8, 3.8, 3.9, 4.0]}, "seebeck_mass_in_electron_masses": {"300 K": [4.8, 4.8, 4.8, 4.4], "600 K": [4.5, 4.5, 4.5, 4.4], "900 K": [4.3, 4.3, 4.2, 4.2]}, "highest_power_factor_over_relaxation_time_1e10_W_per_m_K2_s": {"300 K": 12, "600 K": 28, "900 K": 38}, "doping_at_that_power_factor_per_cm3": {"300 K": 6e+20, "600 K": 1e+21, "900 K": 1e+21}, "seebeck_coefficient_at_that_power_factor_microvolt_per_K": {"300 K": 155, "600 K": 190, "900 K": 231}, "gap_of_these_bands_eV": 2.08}, "ground_state": {"method": "r²SCAN", "program": "dft", "energy_above_hull_meV_per_atom": 10, "magnetic_order": "none"}, "notes_on_the_results": {"notes": ["The bands have a gap of 2.08 eV, against a gap of 2.08 eV without spin–orbit coupling. r²SCAN puts empty f bands too low and filled ones too high, so these results would be unreliable if the narrow f bands of La lay near a band edge, which this calculation doesn't tell.", "Within 0.3 eV of their top, the valence bands have maxima at M (one valley, shared by 2 bands), at a point near k = (0.18, 0.18, 0) (4 valleys, 0.19 eV lower), at Γ (one valley, 0.22 eV lower), at Γ (one valley, 0.24 eV lower) and further off at other points. Here k is in the reciprocal axes of the conventional cell. Valleys with a barrier of under 15 meV between them count as one. Where two bands cross, the interpolation can make the crossing look like a valley.", "The sums count the calculated bands' states within 1.2 eV of the band edges, with BoltzTraP2's limit on the Fermi function's argument (fd._FD_XMAX) set to 60. For the second set, our script finds the mean squared velocity at each energy in bins of 0.005 meV, on up to eight randomly shifted k-meshes.", "BoltzTraP2 interpolated the bands from 585 k-points that symmetry leaves distinct, and misses further points near the edges by about 1 meV. The crystal's lattice planes lie up to 11.4 Å apart, so each k-point near a band edge was put on a line of 16 across the zone, at right angles to those planes. As a check, the sums were repeated with lines of half as many, and with a Fourier series that is smoother from one line to the next, each time with other random shifts. That changes the given tables of Seebeck coefficients and conductivities by 3% or less, with a coefficient's size taken as at least 86 μV/K and at most 500.", "The values without an axis are for grains of all orientations side by side. It can conduct under 5% as well along c as it does at best, so the coefficient there is of little use.", "The highest power factor is sought among the dopings of 10¹⁷ to 10²¹ per cm³ that give the coefficient the carriers' own sign, and leave the Fermi level within 0.5 eV of the gap. At 600 and 900 K it is still rising at one of those limits."]}, "run_times": {"this_property": ["r²SCAN+SOC single point with band energies, 3 runs (11 atoms, 50 k-points): from 12 s (bands at 40 k-points) to 27 s (bands at 115 k-points) on 16 vCPUs (Intel Xeon), summing to 57 s.", "r²SCAN+SOC single point with band energies, 2 runs (11 atoms, 50 k-points, bands at 208 k-points): 68 to 91 s each on 4 vCPUs (Intel Xeon).", "BoltzTraP2, band interpolation and Boltzmann transport, 3 runs (11 atoms, 8 bands): from 12 s (318 irreducible k-points) to 16 s (585 irreducible k-points) on 4 vCPUs (AMD EPYC), summing to 42 s.", "BoltzTraP2, band interpolation and search for valleys (11 atoms, 8 bands, 175 irreducible k-points): 2 s on 4 vCPUs (AMD EPYC).", "Together these used 29 vCPU-minutes."]}}